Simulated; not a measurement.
{"formula": "Mg2RhAu6", "space_group": "C2/m", "property": "plasma frequency and Fermi velocity", "method": {"name": "r²SCAN", "program": "The DFT code and BoltzTraP2 26.3.1", "known_error": "In our tests on 28 metals, its plasma frequencies missed the measured ones by 13% in the median and were mostly too high, most of all in the magnets Fe and FeSn, at 1.7 and 2.6 times the measured."}, "notes": ["BoltzTraP2 interpolated the bands from 1102 irreducible k-points. The sums over the Fermi surface are at 300 K, without spin–orbit coupling. The plasma frequency is Drude's, unscreened. All electrons are taken to have one mean free path λ, which isn't calculated. Correlations that make electrons heavier are left out."], "values": {"plasma_frequency_eV": 5.58, "rms_fermi_velocity_1e5_m_per_s": 7.72, "resistivity_times_mean_free_path_1e-16_ohm_m2": 13.0, "lowest_plasma_frequency_eV": 5.02, "highest_plasma_frequency_eV": 6.0, "resistivity_times_mean_free_path_along_best_axis_1e-16_ohm_m2": 11.3, "resistivity_times_mean_free_path_along_worst_axis_1e-16_ohm_m2": 14.4}, "structure": {"cell": {"a": 12.388, "b": 3.975, "c": 6.508, "beta": 108.53}, "sites": [["Mg", "4i", 0.4449, 0, 0.6913], ["Rh", "2a", 0, 0, 0], ["Au", "4i", 0.1039, 0, 0.6658], ["Au", "4i", 0.2167, 0, 0.3354], ["Au", "4i", 0.3349, 0, 0.9996]], "relaxed_in": "r²SCAN", "starting_structure": "a calculated one from the Alexandria database"}, "ground_state": {"method": "r²SCAN", "program": "dft", "energy_above_hull_meV_per_atom": 41, "magnetic_order": "none"}, "notes_on_the_results": {"notes": ["The plasma frequency is 6.00 eV normal to the ab plane, 5.67 along b and 5.02 along a, with a root mean square of 5.58. On their own k-mesh, these sums have 0.34 states per eV and atom at the Fermi level.", "The resistivity times λ is 11.3 × 10⁻¹⁶ Ω m² normal to the ab plane, 13.6 along b and 14.4 along a, with a harmonic mean of 13.0."]}, "run_times": {"this_property": ["r²SCAN single point with band energies, 5 runs (9 atoms, 288 k-points): from 13 s (bands at 144 k-points) to 32 s (bands at 320 k-points) on 16 vCPUs (Intel Xeon), summing to 2.0 min.", "BoltzTraP2, band interpolation and Boltzmann transport, 3 runs (9 atoms): from 10 s (4 bands, 144 irreducible k-points) to 14 s (5 bands, 1,102 irreducible k-points) on 4 vCPUs (Intel Xeon), summing to 35 s.", "Together these used 34 vCPU-minutes."]}}